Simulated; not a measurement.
{"step": "Ni(acac)2* → Ni(CH3C(O)CC(CH3)O)(acac)* + H*", "covered_by": "acac*, 2 in the cell, or 1.2 a nm²", "abbreviations": {"acac": "acetylacetonate, C5H7O2"}, "face": "NiAl(110)", "about": "Part of a network of reactions for the thermal atomic layer deposition of NiAl on itself. The slab was cut from the crystal at rev-vdW-DF2's lattice (a = 2.881 Å), and is 6.2 Å thick, with its lowest 50% of atoms held and Al and Ni outermost. In rev-vdW-DF2 it had the lowest surface energy of 8 endings of 5 low-index faces that aren't polar, each in its smallest cell, at chemical potentials midway between those of the film's equilibria with its two neighbouring solids. In rev-vdW-DF2's tests of this slab with Cl, CO and an adatom, a finer k-mesh than the energies' moved an energy of adsorption by up to 0.02 eV (1.2%), a wider cell (where the site was the same) by 0.01 eV (1.1%), and more held layers by 0.04 eV (2.9%), where the percentages are of those energies' mean size.", "method": "Plane-wave PAW DFT in our DFT code. rev-vdW-DF2 made the structures and vibrations, from starts that learned potentials proposed, and r²SCAN+rVV10, optB88-vdW and RPBE are single points on those structures. optB88-vdW is close kin to rev-vdW-DF2, so their agreement shows little. RPBE has no dispersion, so it binds large fragments too weakly, to the slab and to each other. A star marks what is adsorbed. Energies are electronic, with no zero-point energy unless they say so. PET-MAD ran with D3 dispersion. The slab is Al56Ni56, with its lowest 56 atoms held, in a cell of 1.64 nm² by 25 Å, with a dipole correction. Its k-mesh is 2×2 shifted for structures and 3×3 for energies, which are extrapolated from a Gaussian smearing of 0.2 eV. Each energy had a search for lower electronic states. rev-vdW-DF2's also tested for a magnet, and the other methods have spin only where it found one. In a bond or a structure the slab's atoms are marked (s) and the layer's (l), and z is from the slab's highest atom under the layer alone. Atoms count as bonded within 1.22 times the sum of their covalent radii plus 0.1 Å, and hollows of different stacking aren't told apart. Wavenumbers are with the slab held still, so by the reduced mass the stretch of a bond to one of its atoms is too low, by up to about half where that atom is much the lighter. The layer is held still too, so the stretch of a heavy atom's bond to one of its light atoms can be several times too low. The layer's copies are spectators, and whatever the equation names is added to them. Every structure has that same count, which stay whole on the slab but are arranged anew, and its energy is taken against the layer alone, as its own search arranged it, which needn't be the lowest way. What is added can squeeze the spectators into the rest of a small cell, which can cost more than on a wide face at this coverage. Only a metal atom that is added, bare or in a complex, may bond to spectators, and not if one of its ligands is their like. Any other bond to one counts as another species, and so as another step. Whether such a layer would form, or last at a process's temperature, isn't tested here. Each reactant and product is at its lowest found, in a cell of its own with the whole layer. But Ni(acac)2* was sought by landing the free molecule, so a lower form may lie behind a barrier. A path may pass through such a form, and the values still count from the given one.", "the_layer_alone_in_rev-vdW-DF2": {"copies_by_their_bonds": {"O to 1 Al (×2)": 2}}, "search": "The learned potential PET-MAD began 18 scans and 40 guesses with the bonds half made, tried tops in 112 further arrangements of the spectators, and refined the lowest. Another search began from a low pose of Ni(acac)2* that DFT had relaxed. DFT tried only the lowest few paths, and a lower one may exist. Moves between sites, of the spectators too, are taken to be faster than the step.", "known_errors": ["Against 15 barriers of small molecules on Ru, Rh, Ir and NiAl, derived from measurements (three are those of functionals that match molecular beams, one of them RPBE), the mean absolute error was 0.41 eV (46% of the mean size) in rev-vdW-DF2, 0.50 (55%) in r²SCAN+rVV10, 0.35 (39%) in optB88-vdW and 0.16 (18%) in RPBE. On average rev-vdW-DF2 put the 7 from the gas 0.56 eV (77%) too low, the 5 splittings on the surface 0.29 eV (31%) too low and the 3 recombinations 0.28 eV (22%) too high. In rev-vdW-DF2, 29 differences between them of over 0.2 eV (0.87 on average) were 58% off, and 86% had the right sign. So rev-vdW-DF2 missed our pass mark (0.2 eV and 25%, with differences under 50% off and 85% right in sign). RPBE met it. Trends between faces are barely tested. No measured case had a halogen, a precursor or a large ligand, or was on Mo or a silicide.", "In all 26 whole reactions that were checked against tabulated enthalpies (of metal halides, carbonyls and RuO₄), all four methods put the way from the gaseous precursor to the film too far uphill, by a mean 1.6 to 1.9 eV a molecule (47% to 57% of the mean size). Their spread doesn't show this error, and how it's shared among the steps is unknown.", "That check is of clean faces. Among spectators only two values were checked, water's binding among O on Ru and CO's barrier to burning among O on Rh (with 0.44 of a layer, against the measured 0.5), and the mean absolute error was 0.18 eV (20% of the mean size) in rev-vdW-DF2, 0.33 (37%) in r²SCAN+rVV10, 0.18 (21%) in optB88-vdW and 0.27 (30%) in RPBE. These are too few for a pass.", "A lower arrangement may exist. A fragment that is no step's reactant has seldom had such a start.", "Of 161 random states and tops on covered faces, a search twice as long from another seed found one lower by over 0.1 eV for 29 (18%), by 1.12 eV at most, and only a higher one for 25. It found one for 1 of the 2 that had none.", "In 14 random cases with no spin in the narrower cells, VASP's r²SCAN+rVV10 gave the saddles' heights over their two ends within 0.008 eV of this program's on average (1.0% of their mean size), and 0.04 eV at worst."], "outcome": "The top is a saddle that was converged on DFT's forces, with a negative curvature along its mode. DFT relaxations from its two sides gave the structures before and after it. Those could stop at 0.05 eV/Å, so either may be a shelf and no true minimum.", "top_above_the_reactants_eV": {"covered": {"rev-vdW-DF2": 2.04, "r²SCAN+rVV10": 2.19, "optB88-vdW": 2.01, "RPBE": 1.95, "range": "0.24 eV, 12% of their mean size (0.18 eV without RPBE)"}, "clean": {"rev-vdW-DF2": 1.68, "r²SCAN+rVV10": 2.02, "optB88-vdW": 1.84, "RPBE": 2.39}}, "top_above_the_free_molecule_eV": {"covered": {"rev-vdW-DF2": -0.19, "r²SCAN+rVV10": -0.21, "optB88-vdW": -0.4, "RPBE": 3.23, "range": "3.63 eV, 360% of their mean size (0.21 eV without RPBE)", "signs": "differ, but only by RPBE's"}, "clean": {"rev-vdW-DF2": -0.09, "r²SCAN+rVV10": -0.33, "optB88-vdW": -0.19, "RPBE": 2.46}}, "rise_of_the_top_from_the_clean_face_eV": {"rev-vdW-DF2": -0.1, "r²SCAN+rVV10": 0.12, "optB88-vdW": -0.21, "RPBE": 0.77, "range": "0.98 eV, 327% of their mean size (0.33 eV without RPBE)", "signs": "differ"}, "entrance": "PET-MAD pressed the molecule through the layer onto the slab and lifted it off in several ways, and DFT relaxed only the highest point of the lowest one or two, with the height of its centre held and springs that keep its bonds from stretching far, which can raise it. A point whose layer then moved by over 0.8 Å is passed over, so the easiest way in may be lower. It lay 5.7 Å from the slab, and at -0.16 eV against the free molecule in rev-vdW-DF2. So no clear barrier over the gas was seen, but the potential may hide one further in. The layer moved by up to 0.3 Å in that relaxation, so a point further in may lie higher.", "rates": {"about": "By transition-state theory, at kT/h over the highest in free energy of the top and the two sides, with no tunnelling, diffusion or count of equivalent paths. Where two fragments meet, a constant is per site, and is to be multiplied by both coverages. The adsorbate's atoms vibrate harmonically on a rigid slab, with imaginary modes and those under 50 cm⁻¹ raised to that, which understates the entropy of what is loosely bound. They leave out the layer's own vibrations and the entropy of its arrangements. The products apart have no energy here, so no rise to them is counted.", "°C": [200, 300, 400], "forward": {"rev-vdW-DF2_zero_point_change_to_the_top_eV": -0.17, "rev-vdW-DF2_prefactor_over_the_top_at_300_°C_per_s": "8.4e+12", "log10_rate_constant_per_s": {"rev-vdW-DF2": [-7.0, -3.5, -1.0], "r²SCAN+rVV10": [-8.6, -4.8, -2.1], "optB88-vdW": [-6.8, -3.3, -0.8], "RPBE": [-6.1, -2.8, -0.4], "range": [2.5, 2.0, 1.7], "range_without_RPBE": [1.8, 1.5, 1.3]}}, "from_the_gas": {"about": "Of an ideal gas that is trapped at every collision, and then either leaves or takes this step, on 15 sites a nm². It assumes a free way to where the path begins, which may be a ready hole in the layer, so the real chance may be orders of magnitude lower.", "collisions_per_site_and_s_at_10_Pa": [5000.0, 4600.0, 4200.0], "log10_chance_per_collision_if_the_way_in_is_free": {"rev-vdW-DF2": [-3.1, -3.6, -4.0], "r²SCAN+rVV10": [-2.9, -3.5, -3.9], "optB88-vdW": [-0.9, -1.8, -2.4], "RPBE": [-39.5, -33.7, -29.6], "range": [38.6, 31.9, 27.2], "range_without_RPBE": [2.2, 1.8, 1.6]}}}, "in_rev-vdW-DF2": {"apart": {"Ni(acac)2*": "Ni to 2 Al and 2 Ni; O to 1 Al; O to 1 Al and 1 Ni (×2)"}, "along_the_path": {"before": {"eV_against_the_top_on_the_structures_mesh": -2.01, "parting_C22–H23_Å": 1.09, "bonded": "Ni to 2 Al and 2 Ni; O to 1 Al (×2); C to 1 Al; O to 2 Al and 1 Ni"}, "top": {"eV_against_the_top_on_the_structures_mesh": 0.0, "parting_C22–H23_Å": 1.38, "bonded": "Ni to 2 Al and 2 Ni; O to 1 Al (×2); C to 1 Al; O to 2 Al and 1 Ni"}, "after": {"eV_against_the_top_on_the_structures_mesh": -0.4, "parting_C22–H23_Å": 2.2, "bonded": "Ni to 2 Al and 2 Ni; O to 1 Al (×2); O to 2 Al and 1 Ni; H to 1 Ni"}}, "at_the_top": {"bonds_to_the_slab_Å": {"Ni1–Ni(s)": [2.52, 2.62], "Ni1–Al(s)": [2.6, 2.88], "O15–Al(s)": [1.9], "C20–Al(s)": [2.48], "O21–Al(s)": [1.9, 1.94], "O21–Ni(s)": [2.08], "O29–Al(s)": [1.88]}, "own_bonds_Å": {"C2–C6": 1.51, "Ni1–O7": 2.05, "C6–O7": 1.26, "C6–C8": 1.43, "C8–C10": 1.38, "C10–C11": 1.49, "Ni1–O15": 2.05, "C10–O15": 1.32, "Ni1–C20": 1.99, "C16–C20": 1.5, "C20–O21": 1.48, "Ni1–C22": 1.96, "C20–C22": 1.43, "Ni1–H23": 1.64, "C22–H23": 1.38, "C22–C24": 1.38, "C24–C25": 1.49, "C24–O29": 1.34}, "bader_charge_e": -2.34, "bader_charges_e": {"Ni1": 0.43, "C2": 0.0, "C6": 0.84, "O7": -1.12, "C8": -0.05, "C10": 0.65, "C11": 0.01, "O15": -1.31, "C16": 0.03, "C20": 0.18, "O21": -1.38, "C22": -0.24, "C24": 0.61, "C25": 0.01, "O29": -1.29}, "work_function_eV": {"the_layer_alone": 3.7, "with_it": 3.49}, "wavenumbers_cm-1": "629i 49 57 76 89 93 96 111 125 132 152 155 167 176 179 192 202 214 223 227 244 258 277 314 346 382 398 428 437 444 510 518 526 544 563 620 623 650 681 776 847 886 912 922 942 992 993 1004 1007 1011 1017 1020 1048 1176 1229 1235 1295 1333 1335 1341 1344 1369 1374 1400 1401 1410 1414 1415 1419 1424 1427 1501 1527 1580 2901 2902 2911 2939 2958 2958 2971 2999 3021 3035 3046 3061 3098", "to_the_nearest_spectators_Å": ["O29–H(l) 2.32", "O29–H(l) 2.42"], "structure_Å": "Ni1 0.00 0.00 1.72; C2 -1.52 -1.33 5.49; H3 -2.48 -0.83 5.35; H4 -1.68 -2.36 5.86; H5 -0.94 -0.80 6.26; C6 -0.74 -1.33 4.19; O7 -1.20 -0.65 3.24; C8 0.49 -2.06 4.19; H9 0.78 -2.54 5.12; C10 1.34 -2.25 3.11; C11 2.59 -3.06 3.22; H12 2.73 -3.45 4.24; H13 2.55 -3.89 2.50; H14 3.46 -2.45 2.93; O15 1.08 -1.73 1.93; C16 -1.37 2.44 2.94; H17 -2.29 2.58 2.35; H18 -1.58 1.73 3.76; H19 -1.09 3.42 3.37; C20 -0.25 1.94 2.09; O21 -0.06 2.79 0.90; C22 0.98 1.43 2.62; H23 1.47 0.70 1.56; C24 2.12 2.18 2.83; C25 3.40 1.58 3.31; H26 4.19 1.72 2.56; H27 3.73 2.07 4.24; H28 3.26 0.50 3.51; O29 2.13 3.46 2.43; Al(s) -0.86 1.45 -0.25; Al(s) 1.46 -1.86 0.07; Ni(s) 1.51 0.56 -0.35; Ni(s) -0.92 -0.98 -0.42; Al(s) 1.68 3.48 0.61; Ni(s) -1.03 4.13 -0.36; H(l) 4.05 4.70 2.85; H(l) 1.23 5.53 3.31"}}, "notes": ["The two faces' tops are bound in unlike ways, so their difference includes a change of path.", "In RPBE the reactant lies above the free molecule at this structure, so barriers and rates from that state mean little there."], "notes_on_the_results": {"doubts": ["The top, with the layer, moves an atom of the slab by about 0.97 Å, so it doesn't simply lie on the face as that was cut."]}, "run_times": ["a search for a fragment's layers with the learned potential PET-MAD (224 atoms): 5,037 s on 16 vCPUs (AMD EPYC).", "anneals by molecular dynamics, and relaxations with a learned potential, and not DFT (140 atoms): 104 s on one shared H100.", "relaxations with a learned potential, and not DFT (140 atoms): 3 s on one shared H100.", "rev-vdW-DF2 relaxation of a slab in our DFT code, 5 runs (140 atoms): 258 to 524 s each on 16 vCPUs (AMD EPYC).", "rev-vdW-DF2 single point on a slab in our DFT code, with a search for lower electronic states, 4 runs (140 to 169 atoms): 86 to 613 s each on 16 vCPUs (AMD EPYC, Intel Xeon).", "a search for a fragment's poses with the learned potential PET-MAD (141 atoms): 1,424 s on 16 vCPUs (AMD EPYC).", "a search for a step's saddles with the learned potential PET-MAD, 3 runs (141 to 169 atoms): 2,916 to 4,024 s each on 16 vCPUs (AMD EPYC, Intel Xeon).", "a search for a fragment's poses among spectators with the learned potential PET-MAD (169 atoms): 5,218 s on 16 vCPUs (Intel Xeon).", "rev-vdW-DF2 search for a saddle and its ends in our DFT code, with the learned potential PET-MAD choosing the steps, 2 runs (169 atoms): 1,977 to 3,742 s each on 16 vCPUs (AMD EPYC, Intel Xeon).", "r²SCAN+rVV10 single point on a slab in our DFT code, with a search for lower electronic states, 2 runs (140 to 169 atoms): 274 to 670 s each on 16 vCPUs (AMD EPYC, Intel Xeon).", "optB88-vdW single point on a slab in our DFT code, with a search for lower electronic states, 2 runs (140 to 169 atoms): 74 to 84 s each on 16 vCPUs (AMD EPYC).", "RPBE single point on a slab in our DFT code, with a search for lower electronic states, 2 runs (140 to 169 atoms): 70 to 121 s each on 16 vCPUs (AMD EPYC, Intel Xeon).", "rev-vdW-DF2 force constants of an adsorbate by finite differences in our DFT code, 5 runs (169 atoms): 781 to 1,516 s each on 16 vCPUs (AMD EPYC, Intel Xeon)."]}